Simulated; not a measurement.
{"formula": "GaAl3As4", "space_group": "P-43m", "property": "piezoelectric response", "method": {"name": "r²SCAN, from the Berry phases and stresses of strained cells, the Born charges and the vibrations at Γ, at 0 K", "program": "dft", "known_error": "In our tests of r²SCAN on three crystals like wurtzite, d₃₃ was 2 to 20% from the measured one, and a soft crystal's coefficients, or those whose electrons' and atoms' parts largely cancel, can be much further off."}, "notes": ["The coefficients are the independent ones of one domain, in Voigt's notation, with x along a and y in the plane of a and b. e is for a held strain, and d for a free crystal.", "The remaining notes are on the crystal's structure and ground state.", "The gap in r²SCAN is typically 20 to 30% too narrow, by our tests."], "caution": "Some of these results are doubtful; see the notes after them.", "values": {"largest_longitudinal_e_C_per_m2": 0.12, "largest_longitudinal_d_pC_per_N": 1.1, "largest_shear_d_pC_per_N": 1.8, "size_of_hydrostatic_d_pC_per_N": 0.0, "largest_longitudinal_g_mV_m_per_N": 10.9, "largest_thickness_coupling_k2_percent": 0.1, "largest_shear_thickness_coupling_k2_percent": 0.2, "largest_clamped_film_e31f_C_per_m2": 0.11, "largest_harvesting_figure_GPa": 0.1, "e_C_per_m2": {"e14": -0.11}, "d_pC_per_N": {"d14": -1.8}, "elastic_constants_GPa": {"C11": 117, "C12": 54.3, "C44": 58.5}}, "structure": {"cell": {"a": 5.677}, "sites": [["Ga", "1a", 0, 0, 0], ["Al", "3c", 0, 0.5, 0.5], ["As", "4e", 0.2504, 0.2504, 0.2504]], "relaxed_in": "r²SCAN", "starting_structure": "an ordered model of a disordered alloy, made by putting other elements into a structure from the Materials Project or the Crystallography Open Database and relaxing it with the learned potential PET-OMat"}, "ground_state": {"method": "r²SCAN", "program": "dft", "energy_above_hull_meV_per_atom": 3, "magnetic_order": "none"}, "notes_on_the_results": {"notes": ["The longitudinal e is largest in size along [111], at −0.12 C/m². Of that, −0.82 comes from the electrons with the atoms held, and +0.70 from the atoms' shifts, to which the vibration at 354 cm⁻¹ (74% Al and 26% As, by kinetic energy) gives +0.45.", "A plate's most nearly longitudinal thickness vibration has a coupling k² of up to 0.1%, with the plate's normal along [111]. Along it, the static permittivity with the cell held is 11.0, and the stiffness against stretching is 153 GPa. A shear thickness vibration's k² is up to 0.2%, with the normal along [110]. Its motion is along (x, y, z) = (0.00, 0.00, 1.00), with an e of 0.11 C/m² in size and a stiffness at zero field of 58.5 GPa. The static permittivity along that normal is 11.0.", "In a film that its substrate holds in the plane, the transverse coefficient e₃₁,f, which is the charge on its faces for a stretch in the plane, is up to 0.11 C/m² in size, with the film's normal along [001]. With that normal, e₃₁,f is −0.11 C/m² for a stretch along (x, y, z) = (0.71, 0.71, 0.00), against +0.11 for one across that. Of the −0.11, −0.71 comes from the electrons with the atoms held, and +0.60 from the atoms' shifts, to which the vibration at 354 cm⁻¹ (74% Al and 26% As, by kinetic energy) gives +0.39. The harvesting figure e₃₁,f²/ε is up to 0.1 GPa, with the normal along [001], where the film's relative permittivity is 11.0.", "In size, the largest longitudinal d is 1.1 pC/N, along [111]. The largest voltage coefficient g of a plate with electrodes on its faces, which is d over the free crystal's permittivity, both along its normal, is 10.9 mV m/N, along [111]. The largest shear coefficient of any cut is 1.8 pC/N in size, with the field along [001], and the shear in the plane normal to the field. The crystal isn't polar, so an equal pressure on all sides gives no polarisation.", "The electrons' and the atoms' parts largely cancel, so e and the figures that follow from it are rough."]}, "run_times": {"this_property": ["r²SCAN DFPT Γ-point phonons, permittivity and Born charges with their ground state (8 atoms, 5×5×5 k-mesh, 5×5×5 k-mesh for the density and further k-points of its own for the field's response): 24 s on 16 vCPUs (AMD EPYC).", "r²SCAN single point with Berry-phase polarisation, 3 runs (8 atoms, 6×6×6 k-mesh): 16 to 36 s each on 4 vCPUs (AMD EPYC), summing to 86 s.", "Together these used 12 vCPU-minutes."]}}